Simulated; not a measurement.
{"step": "SiH4* + Cl* → SiH3* + HCl*", "face": "Mo(321)", "about": "Part of a network of reactions for the thermal atomic layer deposition of Mo on itself. The slab was cut from the crystal at rev-vdW-DF2's lattice (a = 3.149 Å), and is 8.2 Å thick, with its lowest 45% of atoms held. It has narrow (110) terraces, between close-packed steps. In rev-vdW-DF2's tests of this slab with Cl, CO and an adatom, a finer k-mesh than the energies' moved an energy of adsorption by up to 0.02 eV (0.9%), a wider cell (where the site was the same) by 0.010 eV (0.5%), and more held layers by 0.007 eV (0.4%), where the percentages are of those energies' mean size.", "method": "Plane-wave PAW DFT in our DFT code. rev-vdW-DF2 made the structures and vibrations, from starts that learned potentials proposed, and r²SCAN+rVV10, optB88-vdW and RPBE are single points on those structures. optB88-vdW is close kin to rev-vdW-DF2, so their agreement shows little, and RPBE has no dispersion, so it binds large fragments too weakly. A star marks what is adsorbed. Each fragment is alone in its cell on a clean face, where a film that grows is crowded and rough. Energies are electronic, with no zero-point energy unless they say so. The slab is Mo66, with its lowest 30 atoms held, in a cell of 1.11 nm² by 25 Å, with a dipole correction. Its k-mesh is 2×2 shifted for structures and 3×3 for energies, which are extrapolated from a Gaussian smearing of 0.2 eV. Each energy had a search for lower electronic states. rev-vdW-DF2's also tested for a magnet, and the other methods have spin only where it found one. Reactants and products are each at their lowest found, and apart, from runs that aren't among those timed here. For a metal complex that any cycle doses, a whole silane, H2, O2, O3 and N2O, that is only among the forms in which it lands from the gas.", "search": "The learned potential PET-MAD began 36 scans and 80 guesses with the bonds half made, and refined the lowest.", "known_errors": ["Against 9 binding energies of H, O and small molecules on Ru, Rh and Ir, derived from measurements, the mean absolute error was 0.33 eV (29% of the mean size) in rev-vdW-DF2, 0.49 (43%) in r²SCAN+rVV10, 0.33 (29%) in optB88-vdW and 0.29 (25%) in RPBE. In rev-vdW-DF2, all of them were too strong. RPBE's error is mostly that of NH₃ and two alkanes, which it binds too weakly or not at all. In rev-vdW-DF2, 7 differences between them of over 0.2 eV (0.61 on average) were 25% off, and 100% had the right sign. So rev-vdW-DF2 missed our pass mark (0.2 eV and 25%, with differences under 50% off and 85% right in sign). Trends between faces are barely tested. No measured case had a halogen, a precursor or a large ligand, or was on Mo or a compound.", "A random 162 steps were searched again on PET-MAD alone, about three times as hard and from another seed. In rev-vdW-DF2 its top was over 0.1 eV lower (about 14% of a typical barrier) in 24, and that much higher in 11. Only 10 of the lower ones were converged saddles that lead to the products, and those were at most 0.5 eV lower.", "As a test of the program alone, VASP made r²SCAN+rVV10 single points on the same structures for 1099 steps of smaller fragments without spin. Its barriers differed from our DFT code's by a mean 0.004 eV (0.6% of their mean size), and by at most 0.03."], "outcome": "Its barrier is unknown, which doesn't show that the step is slow. The search with the potential found no path from these reactants to these products.", "notes": ["SiH4* has no energy, as it relaxed to SiH2* + 2 H*."], "run_times": ["a search for a fragment's poses with the learned potential PET-MAD (71 atoms): 229 s on 16 vCPUs (AMD EPYC).", "a search for a step's saddles with the learned potential PET-MAD (72 atoms): 790 s on 16 vCPUs (Intel Xeon)."]}